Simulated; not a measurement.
{"formula": "NiIr2", "space_group": "C2/m", "property": "orbital make-up of the electronic states", "method": {"name": "r²SCAN, with Löwdin's projections of the states", "program": "our DFT code", "known_error": "In our tests on 61 crystals, our DFT code and VASP agreed within 0.05 eV on a centre and 1 point on a share nine times in ten, but another choice of orbitals often changes a share by 10 to 60% of itself, and typically moves a centre by 0.1 eV, or by 0.3 for an early metal's d and 0.7 for a metal's p."}, "notes": ["Our DFT code projects the states on free atoms' orbitals, made orthogonal by Löwdin's method, and our own script averages over energy, so counts and shares are approximate.", "A shell's centre is the mean energy of the middle 80% of its filled states, over all its element's atoms, and its marks are the means around their 10% and 90% points. Its count includes its share of the bonds, so a formally empty shell has one too.", "Energies are from the Fermi level, and states are counted down to −12 eV. A shell may have gaps between its marks, so its centre is a mean and needn't be a level. Weight in a distant band can pull a mark far out, and the centre too.", "Densities of states are of both spins, and are converged to about 5%, except beside narrow peaks and in dips. Those at the Fermi level are averaged over about 0.1 eV, so beside a steep edge they take in its tail.", "The rest of the states lies in shells that aren't named, such as most elements' outer s, or in no orbital, as between the atoms. Most metals' empty p shells aren't projected on, so their neighbours' counts and shares take in part of that weight.", "These states are calculated without spin–orbit coupling, which would split Ir 5d.", "The remaining notes are on the crystal's structure and ground state.", "r²SCAN can give a metal moments that are too large, or that the real one lacks, and can choose the wrong order."], "caution": "The crystal's structure or ground state is in some doubt; see the notes after the results.", "structure": {"cell": {"a": 9.675, "b": 2.704, "c": 6.29, "beta": 105.87}, "sites": [["Ni", "4i", 0.1924, 0, 0.1366], ["Ir", "4i", 0.1404, 0, 0.5332], ["Ir", "4i", 0.4715, 0, 0.1888]], "relaxed_in": "r²SCAN", "starting_structure": "a calculated one from the Alexandria database"}, "values": {"filled_shells": {"Ni 3d": {"electrons_per_atom": 8.8, "centre_eV": -2.04, "lower_mark_eV": -4.2, "upper_mark_eV": -0.5}, "Ir 5d": {"electrons_per_atom": 7.9, "centre_eV": -4.04, "lower_mark_eV": -6.9, "upper_mark_eV": -0.9}}, "states_at_the_fermi_level_per_eV_per_atom": 1.23, "mean_states_per_eV_per_atom_in_ranges_from_the_fermi_level": {"−1.5 to 0 eV": 1.26, "−0.3 to 0 eV": 1.32, "0 to 0.3 eV": 1.22, "0 to 1.5 eV": 0.93}, "shares_at_the_fermi_level_percent": {"Ir 5d": 58, "Ni 3d": 37, "the rest": 5}, "states_at_the_fermi_level_per_eV_per_atom_of_its_element": {"Ni 3d": 1.38, "Ir 5d": 1.07}}, "ground_state": {"method": "r²SCAN", "program": "our DFT code", "energy_above_hull_meV_per_atom": 78, "magnetic_order": "antiferromagnetic", "kind_of_order_is_decided_in_this_method": false}, "notes_on_the_results": {"notes": ["Within 1.5 eV of the Fermi level the density of states, per eV and atom and averaged over about 0.1 eV, is highest (1.37) at −0.80 eV. Within 1.5 eV of the Fermi level it is lowest (0.36) at the upper end of that range.", "The remaining notes are on the crystal's structure and ground state.", "Another structure of this formula, one from Alexandria in space group Immm, lies 71 meV per atom below the crystal.", "The magnetic order is undecided, since the lowest states are too close to rank with confidence."]}, "run_times": {"this_property": ["Our DFT code, r²SCAN single point with density of states (12 atoms, 14×14×14 k-mesh, 25×25×25 k-mesh for the density of states, spin-polarised): 8.7 min on 16 vCPUs (AMD EPYC)."]}}